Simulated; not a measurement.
{"formula": "RbKSiSeS2", "space_group": "C2/m", "property": "spin–orbit splittings at the band edges", "method": {"name": "r²SCAN with spin–orbit coupling", "program": "dft", "known_error": "In our tests on 11 semiconductors with no atom heavier than tellurium, r²SCAN's split-off energies were typically 5% under the measured ones (in Carrier and Wei, arXiv:cond-mat/0403409), while its gaps are usually too narrow, and its spin splittings have had only one test against measurement (Sakano et al., arXiv:1205.3005)."}, "notes": ["The bands, and so the gap, were made self-consistent with spin–orbit coupling, with no atom moved.", "The crystal has an inversion, which with time reversal keeps every level twofold, so no band's spins are split.", "Coordinates of k are in the reciprocal axes of the conventional cell.", "The remaining notes are on the crystal's structure and ground state.", "The gap in r²SCAN+rVV10 is typically 20 to 30% too narrow, by our tests."], "structure": {"cell": {"a": 13.199, "b": 6.767, "c": 9.619, "beta": 126.49}, "sites": [["Rb", "4i", 0.2076, 0, 0.8265], ["K", "4i", 0.4219, 0, 0.6346], ["Si", "4i", 0.1187, 0, 0.1804], ["Se", "4i", 0.113, 0, 0.4061], ["S", "4g", 0, 0.2396, 0], ["S", "4i", 0.2951, 0, 0.2317]], "relaxed_in": "r²SCAN+rVV10", "starting_structure": "a calculated one from the Open Quantum Materials Database"}, "values": {"r²SCAN_gap_without_the_coupling_eV": 2.82, "r²SCAN_gap_with_the_coupling_eV": 2.8, "valence_top_at": "zone-boundary point k = (1, 0, 0)", "conduction_bottom_at": "zone-boundary point k = (1, 0, −0.5)", "valence_spin_splitting_meV": 0, "valence_spin_splitting_coefficient_α_eV_Å": 0, "conduction_spin_splitting_meV": 0, "conduction_spin_splitting_coefficient_α_eV_Å": 0}, "ground_state": {"method": "r²SCAN+rVV10", "program": "dft", "energy_above_hull_meV_per_atom": 0, "magnetic_order": "none"}, "notes_on_the_results": {"notes": ["Without the coupling, neither edge is a threefold level that lies clear of the other bands, so no split-off energy is given."]}, "run_times": {"this_property": ["r²SCAN single point, 2 runs (12 atoms): 6 s (36 k-points) and 14 s (120 k-points) on 4 vCPUs (AMD EPYC).", "r²SCAN single point with band energies (12 atoms, 36 k-points, bands at 69 k-points): 7 s on 16 vCPUs (AMD EPYC).", "r²SCAN single point with band energies (12 atoms, 36 k-points, bands at 16 k-points): 10 s on 4 vCPUs (AMD EPYC).", "r²SCAN+SOC single point with band energies (12 atoms, 36 k-points, with a search for the band edges over many further k-points): 14 s on 16 vCPUs (AMD EPYC).", "Together these used 7.6 vCPU-minutes."]}}